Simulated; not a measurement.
{"formula": "Ce7Ni3", "space_group": "P6_3mc", "property": "relaxed structure and ground state", "method": {"name": "RPBE", "program": "dft", "in_general": "The crystal is relaxed with density functional theory in a plane-wave PAW code, using RPBE, a GGA functional, with spin. DFT starts from a learned potential's guess (PET-MAD or PET-OMat) where that lies near the starting structure, and from the starting structure too where the guess goes far. A few collinear magnetic orders are tried wherever a moment survives, and the relaxation keeps the starting symmetry unless such an order lowers it. All this is at 0 K, for perfectly ordered crystals, without zero-point energy, spin–orbit coupling, a Hubbard U or long-range dispersion forces."}, "notes": ["Ce's 4f electrons are in the valence. Functionals often place such levels poorly, and we haven't tested RPBE on them."], "structure": {"cell": {"a": 9.731, "c": 6.092}, "sites": [["Ce", "2b", "1/3", "2/3", 0], ["Ce", "6c", 0.1288, 0.8712, 0.1844], ["Ce", "6c", 0.4593, 0.5407, 0.4761], ["Ni", "6c", 0.1867, 0.8133, 0.7381]], "relaxed_in": "RPBE", "starting_structure": "a measured one from the Crystallography Open Database", "before_relaxation": {"space_group": "P6_3mc", "cell": {"a": 9.92, "c": 6.33}, "sites": [["Ce", "2b", "1/3", "2/3", 0], ["Ce", "6c", 0.125, 0.875, 0.2112], ["Ce", "6c", 0.4609, 0.5391, 0.5123], ["Ni", "6c", 0.1882, 0.8118, 0.7608]]}}, "values": {"volume_Å3_per_atom": 24.98, "density_g_per_cm3": 7.69, "formation_energy_eV_per_atom": -0.188, "band_gap_eV": 0.0, "magnetic_order": "ferromagnetic", "net_spin_moment_μB_per_formula_unit": 3.14, "largest_atomic_spin_moment_μB": 0.47}, "measured": ["Measured at an unlisted temperature: a = 9.920 Å and c = 6.330 Å (Roof et al., Acta Crystallographica 14, 1084, 1961; COD 2310310). The relaxed volume is 7.4% smaller. In the measured cell, the relaxed fractional coordinates put every atom within 0.17 Å of its measured place."], "notes_on_the_results": {"notes": ["Relaxed Ce₇Ni₃: space group P6_3mc, 20 atoms in the primitive cell, 24.98 Å³ per atom, 7.69 g/cm³", "Neighbours: Ce1 has 3 Ni at 2.94 Å and 12 Ce at 3.50 to 3.83 Å. Ce2 has 4 Ni (2 at 2.81, 1 at 2.89 and 1 at 3.51 Å) and 11 Ce at 3.50 to 3.76 Å. Ce3 has 4 Ni (2 at 2.81 and 2 at 3.43 Å, the nearest two 99° apart) and 11 Ce at 3.34 to 3.83 Å. Ni has 9 Ce (6 at 2.81 to 2.94 and 3 at 3.43 to 3.51 Å).", "DFT ends in this structure both from the starting structure and from a learned potential's guess.", "Formation energy: −0.188 eV per atom, from fcc Ce (space group Fm-3m) and ferromagnetic fcc Ni (space group Fm-3m).", "Magnetism: undecided, since the lowest states are too close to rank with confidence. One has opposed spins and no net moment, and the results here are for another, which is ferromagnetic, with a net moment of 3.14 μB per formula unit (μ₀M = 0.146 T). The moments within atomic spheres, whose radii are about 0.4 of each atom's shortest bond and so grow with it, are Ce1 0.32, Ce2 0.30, Ce3 0.47, Ni −0.03 μB. DFT often gives a metal weak moments that the real one lacks, so these may not be real.", "This is the lowest state found from 30 collinear starts. On the structure relaxed from parallel spins, rougher runs with fewer k-points give the states these energies in meV per Ce, by the share of pairs that are opposed: parallel, 0; half of Ce3–Ce3 at 3.34 Å, half of Ce1–Ce3 at 3.50 Å and half of Ce2–Ce3 at 3.70 Å, +0.6; all of Ce3–Ce3 at 3.34 Å, all of Ce1–Ce3 at 3.50 Å and all of Ce2–Ce3 at 3.70 Å, +0.9. With the full k-points, and relaxed only where that promised a gain, the best other state lies 0.6 meV per Ce higher. The list leaves out further states, from +0.9 up.", "Band gap (RPBE): none, so it is a metal. The density of states at the Fermi level, averaged over about 0.1 eV, is 3.11 per eV per atom. Its spin polarisation is 38%, in favour of the majority spin."]}, "run_times": {"this_calculation": ["RPBE single point, 22 runs (20 atoms): from 42 s (96 k-points, light settings) to 10 min (96 k-points, spin-polarised, light settings) on 4 vCPUs, summing to 2.1 h.", "RPBE single point, 69 runs (spin-polarised): from 3.1 min (20 atoms, 200 k-points) to 53 min (40 atoms, 48 k-points, light settings) on 16 vCPUs, summing to 13 h.", "RPBE single point, 17 runs (spin-polarised): from 6.1 min to 57 min (both of those: 20 atoms, 96 k-points, light settings) on 32 vCPUs, summing to 4.3 h.", "RPBE relaxation, 6 runs (20 atoms): from 95 s (112 k-points, 7 steps) to 13 min (96 k-points, spin-polarised, 6 steps) on 16 vCPUs, summing to 35 min.", "RPBE single point, with its SCF unconverged, 12 runs (20 atoms, spin-polarised): from 7.4 min (96 k-points, light settings) to 19 min (288 k-points) on 16 vCPUs, summing to 2.3 h.", "RPBE single point with band energies (20 atoms, 288 k-points, bands at 72 k-points, spin-polarised): 12 min on 16 vCPUs (Intel Xeon).", "Together these used 402 vCPU-hours."]}}